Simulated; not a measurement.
{"formula": "Ba2MgSnS5", "space_group": "Cmc2_1", "property": "relaxed structure and formation energy", "method": {"name": "r²SCAN+rVV10", "program": "dft"}, "notes": ["A learned potential took the relaxation's first steps, and DFT finished it. No distortion of lower symmetry was looked for, except any that an order of spins or orbitals brings, so the crystal may be unstable against one.", "The values with spin–orbit coupling rest on a further run, with no atom moved. All the others leave it out.", "The hull is built from a list of measured and predicted phases of these elements, in the same method. Most of those were relaxed by a learned potential and then loosely by DFT, which in a few left the potential's cell as it was.", "A label such as Ba1 counts that element's sites, in the structure's order.", "The formation energy is relative to bcc Ba, hcp Mg, grey Sn and orthorhombic S₈.", "Our list of phases has no other structure of this formula, so none was compared."], "caution": "Some of these results are doubtful; see the notes after them.", "structure": {"cell": {"a": 3.997, "b": 18.593, "c": 12.55}, "sites": [["Ba", "4a", 0, 0.1267, 0], ["Ba", "4a", 0, 0.133, 0.3701], ["Mg", "4a", 0, 0.2245, 0.65], ["Sn", "4a", 0, 0.4377, 0.2373], ["S", "4a", 0, 0.0397, 0.6259], ["S", "4a", 0, 0.2941, 0.0266], ["S", "4a", 0, 0.3156, 0.2979], ["S", "4a", 0, 0.3535, 0.6817], ["S", "4a", 0, 0.4984, 0.4029]], "relaxed_in": "r²SCAN+rVV10", "before_relaxation": {"source": "a calculated one from the Alexandria database", "space_group": "Cmc2_1", "cell": {"a": 4.034, "b": 19.132, "c": 12.644}, "sites": [["Ba", "4a", 0, 0.1284, 0], ["Ba", "4a", 0, 0.1308, 0.3703], ["Mg", "4a", 0, 0.2241, 0.6474], ["Sn", "4a", 0, 0.4361, 0.2363], ["S", "4a", 0, 0.0392, 0.6248], ["S", "4a", 0, 0.2934, 0.0235], ["S", "4a", 0, 0.3167, 0.2954], ["S", "4a", 0, 0.35, 0.6818], ["S", "4a", 0, 0.4968, 0.4012]]}}, "values": {"formation_energy_eV_per_atom": -1.633, "energy_above_hull_meV_per_atom": 72, "cohesive_energy_eV_per_atom": 4.42, "band_gap_eV": 0.66, "gap_is_direct": true, "least_direct_gap_eV": 0.66, "density_g_per_cm3": 4.12, "volume_Å3_per_atom": 25.91, "magnetic_order": "none", "formation_energy_with_spin_orbit_eV_per_atom": -1.631, "band_gap_with_spin_orbit_eV": 0.64, "least_direct_gap_with_spin_orbit_eV": 0.64, "dimensions_of_bonding": 3, "is_polar": true, "nearest_neighbours_Å": {"Sn–S": 2.37, "Mg–S": 2.43, "Ba–S": 3.05}, "neighbours": {"Ba1 and Ba2": "8 S at 3.05 to 3.65 Å", "Mg": "5 S (1 at 2.43, 2 at 2.55 and 2 at 2.83 Å) [MgS₅ square pyramid]", "Sn": "4 S (1 at 2.37, 1 at 2.39 and 2 at 2.48 Å) [SnS₄ tetrahedron, angles 100 to 115°]", "S1": "2 Sn at 2.48 Å (108° apart) and 2 Ba at 3.47 and 3.65 Å", "S2": "2 Mg at 2.55 Å (103° apart) and 3 Ba (2 at 3.11 and 1 at 3.13 Å)", "S3": "1 Sn at 2.39 Å, 2 Mg at 2.83 Å and 3 Ba (2 at 3.40 and 1 at 3.51 Å)", "S4": "1 Mg at 2.43 Å and 4 Ba (2 at 3.05 and 2 at 3.11 Å)", "S5": "1 Sn at 2.37 Å and 4 Ba (2 at 3.23 and 2 at 3.30 Å)"}, "shortest_distances_of_other_pairs_Å": {"Mg–Sn": 3.78, "Ba–Mg": 3.9, "Ba–Ba": 4.0, "Mg–Mg": 4.0, "Sn–Sn": 4.0}, "lowest_mixture_of_other_formulas": [{"formula": "Ba2SnS4", "space_group": "P2_1/c", "share_of_atoms": 0.778, "formation_energy_eV_per_atom": -1.707, "structure_is_from": "the Materials Project"}, {"formula": "MgS", "space_group": "Fm-3m", "share_of_atoms": 0.222, "formation_energy_eV_per_atom": -1.699, "structure_is_from": "the Materials Project"}], "energy_above_that_mixture_meV_per_atom": 72}, "notes_on_the_results": {"notes": ["With a gap as narrow as this crystal's, r²SCAN+rVV10 can put the wrong valley lowest, as it does in Ge.", "Through its 8 S, Ba1 shares faces with 3 Ba, edges with 3 Ba, 3 Mg and 2 Sn, and corners with 4 Ba, 2 Mg and 2 Sn. Through its 8 S, Ba2 shares faces with 3 Ba, edges with 3 Ba and 3 Mg, and corners with 4 Ba, 2 Mg and 5 Sn. Through its 5 S, Mg shares edges with 6 Ba and 2 Mg, and corners with 4 Ba and 2 Sn. Through its 4 S, Sn shares edges with 2 Ba, and corners with 7 Ba, 2 Mg and 2 Sn (Sn–S–Sn 108°).", "No moments survive from a start with parallel spins.", "The band gap is direct, at Γ.", "At its size, the gap in r²SCAN+rVV10 is typically 20 to 40% too narrow, by our tests, and can be under half the real one."], "on_the_method": {"known_error": "On compounds with a large volume per atom in our tests, it missed measured formation enthalpies by 0.06 eV per atom and volumes by 1.7% on average. Its competing phases and elements may have used any of our builds. Put on one zero, their energies agreed within 0.13 meV per atom in nine of ten, but about one magnetic run in fifty ended in another state."}}, "run_times": {"relaxation_and_ground_state": ["The learned potential PET-MAD, first guess at the structure, which DFT may not use (18 atoms): 15 s on 4 vCPUs (AMD EPYC).", "r²SCAN+rVV10 single point, 2 runs (18 atoms): 19 s (40 k-points) and 25 s (20 k-points, spin-polarised) on 4 vCPUs (AMD EPYC).", "r²SCAN+rVV10 single point (18 atoms, 80 k-points): 11 s on 16 vCPUs (AMD EPYC).", "r²SCAN+rVV10 relaxation (18 atoms, 81 k-points, 7 steps): 26 s on 16 vCPUs (AMD EPYC).", "r²SCAN+rVV10 single point with band energies, 2 runs (18 atoms, 80 k-points): 11 s (bands at 4 k-points) and 22 s (bands at 69 k-points) on 16 vCPUs (AMD EPYC).", "r²SCAN+rVV10+SOC single point with band energies (18 atoms, 40 k-points, bands at 8 k-points): 29 s on 16 vCPUs (AMD EPYC).", "Together these used 30 vCPU-minutes."]}}